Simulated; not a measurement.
{"formula": "Zr4AuC3", "space_group": "P6_3/mmc", "property": "magnetic moments under pressure", "method": {"name": "r²SCAN, from cells of slightly less and more volume with the shape and atoms relaxed, at 0 K", "program": "dft", "known_error": "In our tests of r²SCAN on three strongly magnetic metals, the net moment's fall with pressure was within 12% of the measured one in two of them, but three times too small in YFe₂, and in 29 crystals whose d ln m/d ln V was 1 or more, another meta-GGA found no magnetic order in half, and typically differed by a factor of two in the rest."}, "notes": ["The values leave out spin–orbit coupling."], "caution": "Some of these results are doubtful; see the notes after them.", "values": {"log_moment_slope_with_log_volume": null, "hydrostatic_bulk_modulus_GPa": 181}, "structure": {"cell": {"a": 3.357, "c": 24.67}, "sites": [["Zr", "4e", 0, 0, 0.1604], ["Zr", "4f", "1/3", "2/3", 0.0531], ["Au", "2c", "1/3", "2/3", 0.25], ["C", "2a", 0, 0, 0], ["C", "4f", "1/3", "2/3", 0.6124]], "relaxed_in": "r²SCAN", "starting_structure": "a calculated one from the Open Quantum Materials Database"}, "ground_state": {"method": "r²SCAN", "program": "dft", "energy_above_hull_meV_per_atom": 10, "magnetic_order": "ferromagnetic", "kind_of_order_is_decided_in_this_method": false}, "notes_on_the_results": {"notes": ["With 2% less and more volume (steps of 0.02 in ln V), and the shape and atoms relaxed, in the same magnetic order, the pressure changes by +3.78 and −3.46 GPa, which is a bulk modulus of 181 GPa. Each 1% of volume changes a by 0.31% and c by 0.38%.", "The integral of the spin density's size, which is 0.07 μB per atom, changes by −16.87% when squeezed and by +10.08% when stretched. Those make no single slope, as where the spin state changes. The squeezed side alone gives a d ln m/d ln V of 8.43 and the stretched side 5.04, and neither counts as a result.", "The remaining notes are on the crystal's structure and ground state.", "DFT often gives a metal weak moments that the real one lacks, so this one's may not be real.", "The moments vanish in a run with spin–orbit coupling, so the magnetic order that is given may exist only without it."]}, "run_times": {"this_property": ["r²SCAN relaxation in a fixed cell, 5 runs (16 atoms, 450 k-points, spin-polarised): from 23 s (2 steps) to 57 s (4 steps) on 16 vCPUs, summing to 3.0 min."]}}